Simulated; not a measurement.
{"formula": "Ta3Mo2Mn", "space_group": "Cmmm", "property": "electric field gradients and quadrupole couplings", "method": {"name": "r²SCAN", "program": "dft", "known_error": "In our tests on 74 crystals, 83 quadrupole couplings of various elements lay typically 10% from the measured ones, and within 25% four times in five, though small ones can be far off."}, "notes": ["The gradients are for atoms at rest. Vzz is the tensor's principal value of largest size. A coupling is the size of eQVzz/h, for the isotope's tabulated quadrupole moment Q (Stone, IAEA, INDC(NDS)-0833, 2021). A site's number counts its element's sites in the structure's order.", "Spin–orbit coupling is left out, which can move the gradients at and beside Ta. In our tests it moved some heavy elements' by next to nothing, and Bi's in Bi₂Se₃ by over half."], "caution": "Some of these results are doubtful; see the notes after them.", "structure": {"cell": {"a": 4.474, "b": 13.428, "c": 6.339}, "sites": [["Ta", "4k", 0, 0, 0.2544], ["Ta", "8n", 0, 0.3307, 0.2576], ["Mo", "2b", 0.5, 0, 0], ["Mo", "2c", 0.5, 0, 0.5], ["Mo", "4i", 0, 0.1669, 0], ["Mn", "4j", 0, 0.1679, 0.5]], "relaxed_in": "r²SCAN", "starting_structure": "a calculated one from the Alexandria database"}, "values": {"sites": {"Ta1": {"Vzz_1e21_V_per_m2": null}, "Ta2": {"Vzz_1e21_V_per_m2": null}, "Mo1": {"Vzz_1e21_V_per_m2": -0.85, "asymmetry": 0.12, "isotope": "95Mo", "quadrupole_coupling_size_MHz": 0.45, "highest_NQR_line_MHz": 0.135}, "Mo2": {"Vzz_1e21_V_per_m2": -3.25, "asymmetry": 0.41, "isotope": "95Mo", "quadrupole_coupling_size_MHz": 1.73, "highest_NQR_line_MHz": 0.503}, "Mo3": {"Vzz_1e21_V_per_m2": 2.93, "asymmetry": 0.32, "isotope": "95Mo", "quadrupole_coupling_size_MHz": 1.56, "highest_NQR_line_MHz": 0.458}, "Mn": {"Vzz_1e21_V_per_m2": -1.43, "asymmetry": 0.12, "Vzz_axis": "along c", "isotope": "55Mn", "quadrupole_coupling_size_MHz": 11.4, "highest_NQR_line_MHz": 3.41}}}, "ground_state": {"method": "r²SCAN", "program": "dft", "energy_above_hull_meV_per_atom": 49, "magnetic_order": "none"}, "notes_on_the_results": {"notes": ["In 10²¹ V/m², Vzz comes out as +0.37 (asymmetry 0.38) at Ta1 and +1.34 (asymmetry 0.15) at Ta2. That isn't given as a value, since it changes much with the k-points.", "By Löwdin's projections, Mn's d orbitals hold 5.93 electrons, and dxy + dx²−y² − (dxz + dyz)/2 − dz² is −0.03, with z along the axis of Vzz. These counts move charge from anions to cations, so they compare only between sites with like neighbours, and to about 0.03 electron. A positive imbalance makes Vzz more positive, but uneven p orbitals, which aren't counted, often outweigh it.", "At Mo1, Mo2 and Mo3, a coarser mesh of k-points may change the gradient by up to a quarter, or by 0.04 × 10²¹ V/m² where it is small."]}, "run_times": {"this_property": ["r²SCAN single point with electric field gradients, 2 runs (12 atoms): 12 s (480 k-points) and 18 s (960 k-points) on 16 vCPUs (AMD EPYC).", "r²SCAN single point (12 atoms, 480 k-points): 17 s on 16 vCPUs (AMD EPYC).", "Together these used 13 vCPU-minutes."]}}